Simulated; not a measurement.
{"formula": "CaZn2P2", "space_group": "P-3m1", "property": "relaxed structure and ground state", "method": {"name": "r²SCAN+D3", "program": "dft", "in_general": "The crystal is relaxed with density functional theory in a plane-wave PAW code, using r²SCAN+D3, with spin. That is r²SCAN, a meta-GGA functional, with the D3(BJ) correction for dispersion forces. DFT starts from a learned potential's guess (PET-MAD or PET-OMat) where that lies near the starting structure, and from the starting structure too where the guess goes far. A few collinear magnetic orders are tried wherever a moment survives, and the relaxation keeps the starting symmetry unless such an order lowers it. All this is at 0 K, for perfectly ordered crystals, without zero-point energy, spin–orbit coupling or a Hubbard U. D3 adds an attraction between pairs of atoms, whose strength goes by their elements and their numbers of neighbours. It is used with Becke–Johnson damping and without its three-body term. D4 has one, but its pair terms differ too, since they depend on charges and have other fitted numbers. In the binding between layers, chains or molecules, that difference outweighed the triples in about half of 38 crystals that we compared. For some elements the pairs' strength can change abruptly with the number of neighbours, which put steps of up to 75 meV per atom in the energies of their measured crystals as we scaled the cells. Such steps turned up with Cr, Mn, Fe, Co, Ni, Ge, Mo, Tc, Ru, Pd, In, Sn, W, Re, Tl and Pb, though seldom with some of them."}, "values": {"volume_Å3_per_atom": 18.62, "density_g_per_cm3": 4.15, "formation_energy_eV_per_atom": -0.858, "band_gap_eV": 1.09, "least_direct_gap_eV": 1.47, "magnetic_order": "none"}, "structure": {"cell": {"a": 3.989, "c": 6.756}, "sites": [["Ca", "1a", 0, 0, 0], ["Zn", "2d", "1/3", "2/3", 0.3668], ["P", "2d", "1/3", "2/3", 0.7376]], "relaxed_in": "r²SCAN+D3", "starting_structure": "a measured one from the Crystallography Open Database", "before_relaxation": {"space_group": "P-3m1", "cell": {"a": 4.038, "c": 6.836}, "sites": [["Ca", "1a", 0, 0, 0], ["Zn", "2d", "1/3", "2/3", 0.3682], ["P", "2d", "1/3", "2/3", 0.7394]]}}, "measured": ["Measured at an unlisted temperature: a = 4.038 Å and c = 6.836 Å (Zeitschrift für Naturforschung B 32, 753, 1977; COD 7221217). The relaxed volume is 3.5% smaller. In the measured cell, the relaxed fractional coordinates put every atom within 0.02 Å of its measured place."], "notes_on_the_results": {"notes": ["Relaxed CaZn₂P₂: space group P-3m1, 5 atoms in the primitive cell, 18.62 Å³ per atom, 4.15 g/cm³", "Neighbours: Ca has 6 P at 2.91 Å [CaP₆ octahedron, angles 87 to 93°]. Zn has 4 P (3 at 2.41 and 1 at 2.50 Å) and 3 Zn at 2.92 Å [ZnP₄ tetrahedron]. P has 4 Zn (3 at 2.41 and 1 at 2.50 Å) and 3 Ca at 2.91 Å. The shortest Ca–Zn distance is 3.38 Å and Ca–Ca 3.99 Å.", "Formation energy: −0.858 eV per atom, from fcc Ca (space group Fm-3m), hcp Zn (space group P6_3/mmc) and black P (space group Cmce; measured enthalpies usually start from red P or else from white P, which lies higher).", "Magnetism: no moments survive from a start with parallel spins.", "Band gap (r²SCAN+D3): 1.09 eV, indirect, from Γ to M. The least direct gap is 1.47 eV, at Γ."]}, "run_times": {"this_calculation": ["r²SCAN+D3 single point, 2 runs (5 atoms): 4 s (144 k-points, spin-polarised) and 4 s (450 k-points) on 4 vCPUs (AMD EPYC).", "r²SCAN+D3 relaxation (5 atoms, 144 k-points, 6 steps): 5 s on 4 vCPUs (AMD EPYC).", "r²SCAN+D3 single point with band energies, 2 runs (5 atoms, 144 k-points): 3 s (bands at 9 k-points) and 4 s (bands at 77 k-points) on 4 vCPUs (AMD EPYC).", "s-dftd3, D3 dispersion energies at several volumes (5 atoms): 2 s on 4 vCPUs (AMD EPYC).", "Together these used 88 vCPU-seconds."]}}